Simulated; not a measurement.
{"formula": "Fe3B7O14", "space_group": "Cc", "property": "lattice thermal conductivity", "of": {"temperature_K": 300}, "method": {"name": "the phonons' Boltzmann equation with three-phonon, four-phonon and isotope scattering but none by spins, and wave-like tunnelling between branches, on forces from r²SCAN+U", "program": "The DFT code, phono3py 4.13 and FourPhonon 1.3, with our own scripts for the force constants", "known_error": "In our test of r²SCAN near 300 K on 44 crystals that are bonded in three dimensions, it lay typically 13% above single crystals' measured values and 50% above polycrystals', and one in ten was off by a factor of 2. None of those was a metal or a magnet, or held hydrogen."}, "notes": ["The conductivity is a mean over directions, for the perfect lattice as it is at 0 K, whether or not that survives to this temperature.", "The force constants were fitted to the forces in 142 randomly displaced supercells, with Born charges found by perturbation theory with PBEsol+U, on the crystal as relaxed in that, with a U of 3.5 eV on Fe.", "The forces are those of the ferrimagnetic state that was calculated, at 0 K. Heat that the spins carry is left out, and so is their scattering of phonons. That scattering would lower the lattice's part, above all where the spins are disordered. In our test at 300 K, MnF₂, MnO and MnTe, and NiO and Fe₂O₃ with a U, came out at 0.7 to 1.4 times their measured conductivities, but Cr₂O₃ at 3.4 times.", "The strongest bonds set the cubic forces' share, which says little of a loosely held atom.", "The carriers' medians are weighted by the heat that each mode carries, and that of the free path needn't be the product of the other two. These medians follow whichever modes still carry the heat, so more scattering can raise them.", "Branches are counted from the lowest at each wavevector.", "The phonons' mesh has 150 wavevectors, and a listed mode's share of the heat is that of all its equivalent wavevectors together. The modes nearest Γ also stand for the longer waves that the mesh misses, so their shares, and those of the lowest frequencies, depend on the mesh.", "Tunnelling between branches is in the conductivity, and is left out of the shares of the heat and of the medians.", "The crystal is taken as perfectly ordered, and any mixing of its elements on one kind of site, as in a solid solution, would usually lower the conductivity, and greatly if their masses differ widely.", "An element's sites are numbered in the order in which the structure lists them.", "The heat capacity and the diffusivity too are the vibrations' alone.", "Wavevectors q are in the reciprocal axes of the conventional cell.", "The remaining notes are on the crystal's structure and ground state.", "In our tests on oxides, the gap in r²SCAN with a U missed measured ones by 0.5 eV on average, and was about as often too wide as too narrow.", "r²SCAN+U can choose the wrong magnetic order, or give one to a crystal that really has none.", "With a U, an order of the d orbitals can distort a crystal far more than it really does."], "caution": "Some of these results are doubtful; see the notes after them.", "values": {"conductivity_W_per_m_K": 12, "conductivity_by_axis_W_per_m_K": {"a": 12, "b": 12, "c": 12}, "isotopically_pure_conductivity_W_per_m_K": 12, "conductivity_in_100_nm_grains_W_per_m_K": 5.7, "conductivity_by_axis_within_one_100_nm_grain_W_per_m_K": {"a": 5.9, "b": 5.8, "c": 5.7}, "frequency_below_which_heat_is_carried_in_100_nm_grains_cm-1": {"50%": 98, "90%": 298}, "percent_of_heat_by_the_lowest_three_branches_in_100_nm_grains": 69, "lattice_thermal_diffusivity_mm2_per_s": 4.8, "isochoric_heat_capacity_MJ_per_m3_K": 2.41, "heat_carriers": {"median_free_path_nm": 120, "median_speed_km_per_s": 4.6, "median_lifetime_ps": 20, "percent_of_heat_capacity_that_carries_half_the_heat": 0.41}, "frequency_below_which_heat_is_carried_cm-1": {"50%": 77, "90%": 173}, "percent_of_heat_by_frequency_cm-1": {"0 to 50": 23, "50 to 100": 49, "100 to 150": 18, "150 to 200": 2, "200 to 250": 3, "250 to 300": 2, "over 300": 5}, "percent_of_heat_by_branch": {"1": 31, "2": 30, "3": 23, "4": 2, "5": 2, "6": 1, "7 to 144": 11}, "modes_that_carry_the_most_heat": [{"branch": 3, "at": "q = (0, 0, 1/5)", "equivalent_wavevectors": 2, "frequency_cm-1": 73, "speed_km_per_s": 7.1, "lifetime_ps": 36, "percent_of_heat": 3.9}, {"branch": 1, "at": "q = (0, 1/5, 0)", "equivalent_wavevectors": 2, "frequency_cm-1": 38, "speed_km_per_s": 4.8, "lifetime_ps": 82, "percent_of_heat": 3.7}, {"branch": 1, "at": "q = (1/3, 0, −1/5)", "equivalent_wavevectors": 2, "frequency_cm-1": 45, "speed_km_per_s": 4.9, "lifetime_ps": 68, "percent_of_heat": 3.4}, {"branch": 3, "at": "q = (0, 1/5, 0)", "equivalent_wavevectors": 2, "frequency_cm-1": 73, "speed_km_per_s": 8.9, "lifetime_ps": 22, "percent_of_heat": 3.3}, {"branch": 3, "at": "q = (1/3, 0, −1/5)", "equivalent_wavevectors": 2, "frequency_cm-1": 76, "speed_km_per_s": 8.6, "lifetime_ps": 20, "percent_of_heat": 3.0}, {"branch": 2, "at": "q = (0, 1/5, 0)", "equivalent_wavevectors": 2, "frequency_cm-1": 44, "speed_km_per_s": 5.5, "lifetime_ps": 50, "percent_of_heat": 2.9}, {"branch": 1, "at": "q = (1/3, 1/5, −1/5)", "equivalent_wavevectors": 4, "frequency_cm-1": 57, "speed_km_per_s": 4.5, "lifetime_ps": 40, "percent_of_heat": 2.9}, {"branch": 2, "at": "q = (1/3, 0, 0)", "equivalent_wavevectors": 2, "frequency_cm-1": 47, "speed_km_per_s": 4.9, "lifetime_ps": 55, "percent_of_heat": 2.9}], "heat_capacity_weighted_anharmonic_linewidth_percent_of_frequency": 0.78, "cubic_forces_at_classical_thermal_displacements_percent_of_harmonic": 11, "four_phonon_percent_of_heat_carrying_phonons_scattering": 3, "tunnelling_percent_of_conductivity": 5}, "structure": {"cell": {"a": 14.727, "b": 8.488, "c": 8.597, "beta": 125.33}, "sites": [["Fe", "4a", 0, 0.0562, 0], ["Fe", "4a", 0.0004, 0.4402, 0.0105], ["Fe", "4a", 0.3102, 0.2516, 0.5114], ["B", "4a", 0.0102, 0.2532, 0.7166], ["B", "4a", 0.1507, 0.2486, 0.6515], ["B", "4a", 0.185, 0.2518, 0.0563], ["B", "4a", 0.2545, 0.0016, 0.7184], ["B", "4a", 0.2553, 0.492, 0.7172], ["B", "4a", 0.3361, 0.0962, 0.0549], ["B", "4a", 0.3364, 0.4026, 0.0518], ["O", "4a", 0.0714, 0.3323, 0.6506], ["O", "4a", 0.082, 0.1743, 0.9032], ["O", "4a", 0.1457, 0.0865, 0.6447], ["O", "4a", 0.1627, 0.4115, 0.0766], ["O", "4a", 0.2317, 0.163, 0.2306], ["O", "4a", 0.2315, 0.3256, 0.6499], ["O", "4a", 0.2696, 0.251, 0.0059], ["O", "4a", 0.2746, 0.485, 0.4016], ["O", "4a", 0.2794, 0.0273, 0.58], ["O", "4a", 0.3472, 0.0566, 0.9037], ["O", "4a", 0.359, 0.4662, 0.2321], ["O", "4a", 0.4407, 0.3707, 0.0769], ["O", "4a", 0.445, 0.1271, 0.23], ["O", "4a", 0.4658, 0.2666, 0.5798]], "relaxed_in": "r²SCAN+U (U = 2.5 eV on Fe)", "starting_structure": "a guess, made by putting other elements into another crystal's structure, and relaxing or resizing it with learned potentials"}, "ground_state": {"method": "r²SCAN+U", "program": "dft", "energy_above_hull_meV_per_atom": 0, "magnetic_order": "ferrimagnetic"}, "notes_on_the_results": {"notes": ["Those differ slightly, which adds to the error of any difference between the runs, and can by itself fail a check.", "The conductivity would be 3% higher without four-phonon scattering, and unchanged in the relaxation-time approximation.", "Our own correction for the longest sound waves, which phono3py's mesh samples poorly, gives 22% of the conductivity.", "The grains' walls are taken to scatter every phonon. The conductivity in grains includes 0.57 W/(m K) of tunnelling, which was calculated again with the walls' scattering added to the modes' widths. The values by axis within one grain include tunnelling.", "Tunnelling isn't calculated again for the mean values without four-phonon scattering and with one isotope of each element, but is held at 0.57 W/(m K).", "By the fitted force constants, the lowest optical mode at Γ is 121 cm⁻¹, with 78% of its kinetic energy on Fe (55% on Fe3 and 12% on Fe2) and 19% on O; and the lowest mode of the waves that double the cell, at q = (0, 0, 1/2), is 95 cm⁻¹, with 55% of its kinetic energy on Fe (24% on Fe2 and 20% on Fe3) and 35% on O. A mode can be low because its atoms are heavy, so these shares needn't show which atom is held most loosely.", "A separate calculation of its harmonic spectrum, by frozen waves, found no imaginary mode at its own wavevectors.", "The remaining notes are on the crystal's structure and ground state.", "The crystal's relaxation began in space group R3c with 48 atoms in the primitive cell, and didn't keep that symmetry.", "Against the structure on which the magnetic orders were first compared, the lowest one's relaxation shifts atoms by up to 0.16 Å."]}, "run_times": {"this_property": ["Drawing of randomly displaced supercells: 19 s on 4 vCPUs (Intel Xeon).", "r²SCAN+U single point, 135 runs (spin-polarised): from 37 s (144 atoms, 4 k-points) to 16 min (240 atoms, 4 k-points) on 16 vCPUs, summing to 6.0 h.", "r²SCAN+U single point, 11 runs (4 k-points, spin-polarised): from 11 min (192 atoms) to 50 min (240 atoms) on 16 vCPUs, summing to 4.8 h.", "PBEsol+U single point, 3 runs (48 atoms, spin-polarised): from 21 s (3×3×3 k-mesh) to 56 s (108 k-points) on 16 vCPUs, summing to 1.7 min.", "PBEsol+U search for the lowest filling of the orbitals (48 atoms, 9 k-points, spin-polarised, light settings): 7.1 min on 4 vCPUs (Intel Xeon).", "PBEsol+U relaxation (48 atoms, 3×3×3 k-mesh, spin-polarised, 8 steps): 41 s on 16 vCPUs (AMD EPYC).", "PBEsol+U single point with band energies, 2 runs (48 atoms, 108 k-points, spin-polarised): 70 s (bands at 28 k-points) and 2.8 min (bands at 74 k-points) on 16 vCPUs.", "PBEsol+U DFPT permittivity and Born charges with their ground state (48 atoms, 48 k-points, further k-points of its own for the field's response, spin-polarised): 5.3 min on 16 vCPUs (AMD EPYC).", "phono3py and FourPhonon, phonon Boltzmann transport with three-phonon scattering and randomly sampled four-phonon processes, after a fit of force constants to given forces (48 atoms, 150 three-phonon q-points): 2.4 h on 16 vCPUs (Intel Xeon).", "Together these used 215 vCPU-hours."]}}